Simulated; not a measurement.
{"formula": "TiTaNb2Mo", "space_group": "P2_1/m", "property": "optical response and colour of a metal", "method": {"name": "r²SCAN", "program": "dft", "known_error": "In our tests on 21 metals, its reflectance near 633 nm missed the measured one by 4 percentage points in the median, but by 19 to 28 in copper, TiN and AuAl₂, and in an earlier test by 38 in VN."}, "notes": ["The spectrum is that of independent particles, without local fields or spin–orbit coupling. The free electrons' damping isn't calculated, but taken as 0.1 eV. The transitions between bands are smeared by 0.1 eV, and their lifetimes, which would smooth peaks and dips, are left out.", "A reflectance is a flat surface's at normal incidence, and the colour is that of its mirror reflection in daylight. They and ε are means over polarisations. The film is free-standing and has that mean ε, and the sunlight is AM1.5G. The sphere is far smaller than the wavelength, and a value for a range is a mean over photon energy.", "The lowest plasmon is taken as the first energy at which ε₁ rises through zero with an ε₂ under 2, or under 5 if that zero is sharp. The strongest peak of energy loss can lie far higher. Over 8 eV ε₁ often grazes zero, so the plasmon can be many eV wide, and another zero could have counted. Its energy hasn't been tested against measurement."], "values": {"unscreened_plasma_energy_of_free_electrons_eV": 4.54, "least_unscreened_plasma_energy_over_polarisations_eV": 4.25, "polarisation_of_plasmon_and_onset": "in the direction in which the crystal conducts best", "lowest_plasmon_eV": 10.55, "interband_onset_eV": null, "reflectance_percent": {"450 nm": 53, "550 nm": 54, "633 nm": 58, "650 nm": 58}, "permittivity_at_633_nm": {"ε1": -3.6, "ε2": 21}, "interband_ε2": {"0.5 eV": 156, "0.75 eV": 80, "1 eV": 52, "1.25 eV": 31, "1.5 eV": 21, "2 eV": 20, "3 eV": 20, "5 eV": 16}, "plasmonic_quality_−ε1/ε2_at_633_nm": 0.17, "colour_CIELAB": {"L*": 79, "a*": 2, "b*": 2, "C*": 3}, "sunlight_absorbed_by_an_opaque_piece_percent": 34, "daylight_through_a_10_nm_film_percent": 22, "width_of_hyperbolic_range_eV": 0.0, "absorption_of_a_small_sphere_in_water_um2_per_um3": {"400 to 700 nm": 13, "700 to 1350 nm": 4.1}, "mean_interband_ε2_from_800_to_2500_nm": 59}, "structure": {"cell": {"a": 5.388, "b": 4.581, "c": 7.132, "beta": 101.96}, "sites": [["Ti", "2e", 0.1274, 0.25, 0.0607], ["Ta", "2e", 0.5482, 0.25, 0.8586], ["Nb", "2e", 0.3611, 0.25, 0.4449], ["Nb", "2e", 0.9583, 0.25, 0.6506], ["Mo", "2e", 0.7424, 0.25, 0.247]], "relaxed_in": "r²SCAN", "starting_structure": "a calculated one from the Alexandria database"}, "ground_state": {"method": "r²SCAN", "program": "dft", "energy_above_hull_meV_per_atom": 23, "magnetic_order": "none"}, "notes_on_the_results": {"notes": ["The free electrons' plasma energy is 4.54 eV (4.8 along b, 4.5 at 4° from a and 4.3 nearly perpendicular to the ab plane). The plasmon is given for light polarised in the direction in which the crystal conducts best. That polarisation's ε₁ first rises through zero at 2.38 eV, but with an ε₂ of 20 that is too damped to count as a plasmon. The lowest zero that is sharp, or has little loss, is the plasmon at 10.55 eV.", "For light polarised in the direction in which the crystal conducts best, the ε₂ of the transitions between bands is already over 1 at 0.3 eV, the lowest energy that is looked at, so no onset is given. A clear window, in which it stays under 1 just above the plasmon, is looked for only where the plasmon lies under 5 eV.", "The absorption of a small sphere of it in water has no strong, clear peak between 0.5 and 5 eV, but rises to 30 μm² per μm³ by 5 eV. The sphere's plasmon needs ε₁ near −3.5 and a small ε₂.", "From 3.59 eV to 4.26 eV, ε₁ is negative for one polarisation and positive for another, and that is the widest of several such stretches. But to count as hyperbolic it has to be larger in size than ε₂ in both, and no such range is 0.05 eV wide. Within that stretch it comes nearest at 3.92 eV, where ε is −0.58 + 18i at 28° from a and 0.61 + 18i at 40° from c."]}, "run_times": {"this_property": ["r²SCAN single point with independent-particle optics (10 atoms, 336 k-points, 168-point k-mesh for the optics, 169 bands, k·p interpolation between the k-points): 3.5 min on 4 vCPUs (AMD EPYC)."]}}